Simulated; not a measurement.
{"formula": "Fe3Si", "space_group": "R-3m", "property": "the elastic constants, and the bulk, shear and Young's moduli, in a hybrid", "method": {"name": "small strains in a hybrid, starting from the crystal as relaxed in r²SCAN0", "program": "dft", "run_in": "r²SCAN0", "by_quantity": ["elastic constant C₁₁, elastic constant C₁₂, elastic constant C₁₃, elastic constant C₃₃, elastic constant C₄₄, elastic constant C₆₆: r²SCAN0; in the listed cell's axes, as a mean over any domains of the calculated R-3m structure"], "in_general": "The crystal is strained slightly along each independent direction, in the hybrid that relaxed it and its own magnetic order. Each cell's atoms are relaxed on a coarse k-mesh, and r²SCAN's change of stress on a fine one corrects for that, except in a magnetic or correlated insulator, or where a strain nearly closes r²SCAN's gap. The moduli are Hill's means at 0 K. The DFT code relaxes the crystal and each strained cell's atoms, and gives the stresses. Our own scripts combine them and fit the constants.", "caveats": ["Those differ slightly, which adds to the error of any difference between the runs, and can by itself fail a check."]}, "caution": "Some of these results are doubtful; see the notes after them.", "structure": {"cell": {"a": 4.018, "c": 10.633}, "sites": [["Fe", "3a", 0, 0, 0], ["Fe", "6c", 0, 0, 0.2496], ["Si", "3b", 0, 0, 0.5]], "relaxed_in": "r²SCAN0", "starting_structure": "a measured one from the Crystallography Open Database"}, "values": {"bulk_modulus_in_GPa": 139, "shear_modulus_in_GPa": 86, "Young's_modulus_in_GPa": 214}, "notes_on_the_results": {"notes": ["The DFT code strained the relaxed crystal in r²SCAN0. Its largest moment is 3.09 μB. Its stresses are corrected for a coarse k-mesh by runs of r²SCAN. r²SCAN has next to no gap there, so that correction is rough. With unscreened exchange a metal's shear constants may be further off. HSE06 is poor for d metals. In a magnetic alloy or element, r²SCAN0 has several states of the d orbitals, and one of lower symmetry may lie below this one. In our tests in HSE06 one did in four of eight such metals, by 0.04 to 0.21 eV per atom.", "Elastic constants in GPa (atoms relaxed under strains of about 2%, x along a and y in the plane of a and b): C₁₁ = 322, C₁₂ = 97.9, C₁₃ = 42.3, C₃₃ = 256, C₄₄ = 72.9, C₁₄ = 45.9.", "A polycrystal, by Hill's mean: bulk modulus 139 GPa, shear modulus 86.0 GPa, Young's modulus 214 GPa, Poisson's ratio 0.24. The crystal is so anisotropic that the mean is only a rough guide, since Reuss's and Voigt's bounds put the shear modulus between 72.4 and 99.5 GPa.", "With 196 k-points on the coarse mesh in place of 108, the bulk and shear moduli are 139 and 85.7 GPa, and single strains' stiffnesses move by up to 3%.", "Held at the hybrid's lattice and not its own, and with its atoms relaxed, r²SCAN gives a bulk modulus of 93.6 GPa and a shear modulus of 56.0 GPa."], "on_the_method": {"caveats": ["The DFT code strained the relaxed crystal in r²SCAN0. Its largest moment is 3.09 μB. Its stresses are corrected for a coarse k-mesh by runs of r²SCAN.", "With 196 k-points on the coarse mesh in place of 108, the bulk and shear moduli are 139 and 85.7 GPa, and single strains' stiffnesses move by up to 3%.", "r²SCAN has next to no gap there, so that correction is rough. With unscreened exchange a metal's shear constants may be further off. HSE06 is poor for d metals. In a magnetic alloy or element, r²SCAN0 has several states of the d orbitals, and one of lower symmetry may lie below this one. In our tests in HSE06 one did in four of eight such metals, by 0.04 to 0.21 eV per atom."]}}, "run_times": {"this_calculation": ["r²SCAN relaxation in a fixed cell for the elastic constants, 5 runs (8 atoms, 17×17×17 k-mesh, spin-polarised, 3 steps): 2.0 to 14 min each on 16 vCPUs, summing to 39 min.", "r²SCAN0 relaxation in a fixed cell for the elastic constants, 5 runs (8 atoms, 108 k-points, spin-polarised): from 1.8 min (3 steps) to 4.6 min (4 steps) on 16 vCPUs (AMD EPYC), summing to 19 min.", "r²SCAN single point for the elastic constants, 9 runs (8 atoms, spin-polarised): from 6 s (108 k-points) to 12 s (196 k-points) on 4 vCPUs (AMD EPYC), summing to 84 s.", "r²SCAN single point for the elastic constants, 5 runs (8 atoms, 17×17×17 k-mesh, spin-polarised): 30 s to 5.2 min each on 16 vCPUs, summing to 11 min.", "r²SCAN0 single point for the elastic constants, 4 runs (8 atoms, 196 k-points, spin-polarised): 2.8 to 4.0 min each on 16 vCPUs (AMD EPYC), summing to 14 min.", "Together these used 22 vCPU-hours."]}}